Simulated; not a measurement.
{"formula": "La2Ce3AcN6", "space_group": "C2/m", "property": "band gap", "method": {"name": "HSE06, without phonons or spin–orbit coupling", "program": "dft", "known_error": "In our tests HSE06 left no gap in two magnets that are measured to have one of about 1 eV or more."}, "notes": ["The calculation keeps the crystal's symmetry, so it could miss a gap that needs orbitals or charges to order, or atoms to pair.", "The remaining notes are on the crystal's structure and ground state.", "r²SCAN leaves the 4f electron of trivalent Ce at the Fermi level, which can make an insulator a metal. A partly filled 4f shell has several states in r²SCAN, and a calculation can end in one that is up to 0.1 eV per atom above the lowest.", "r²SCAN can give a metal moments that are too large, or that the real one lacks, and can choose the wrong order."], "caution": "Some of these results are doubtful; see the notes after them.", "values": {"band_gap_eV": 0.0, "sizes_of_the_largest_moments_within_atomic_spheres_μB": {"Ce": 0.83}}, "structure": {"cell": {"a": 16.097, "b": 3.674, "c": 7.389, "beta": 103.64}, "sites": [["La", "4i", 0.3321, 0, 0.164], ["Ce", "2a", 0, 0, 0], ["Ce", "4i", 0.3314, 0, 0.6677], ["Ac", "2c", 0, 0, 0.5], ["N", "4i", 0.1639, 0, 0.0924], ["N", "4i", 0.1742, 0, 0.5754], ["N", "4i", 0.4961, 0, 0.7703]], "relaxed_in": "r²SCAN", "starting_structure": "a calculated one from the Alexandria database"}, "ground_state": {"method": "r²SCAN", "program": "dft", "energy_above_hull_meV_per_atom": 12, "band_gap_eV": 0.0, "band_gap_with_spin_orbit_eV": 0.0, "magnetic_order": "antiferromagnetic", "kind_of_order_is_decided_in_this_method": false}, "notes_on_the_results": {"notes": ["HSE06's state is the lower of two that were found with the d or f orbitals filled differently, by 7 meV per atom.", "The remaining notes are on the crystal's structure and ground state.", "The magnetic order is undecided, since the lowest states are too close to rank with confidence."]}, "run_times": {"this_property": ["HSE06 single point with band energies, 2 runs (24 atoms, 12 k-points, bands at 5 k-points, spin-polarised): 15 to 30 min each on 32 vCPUs (Intel Xeon).", "PBEsol+U single point, with its SCF unconverged (24 atoms, 12 k-points, spin-polarised): 3.3 min on 4 vCPUs (Intel Xeon).", "PBEsol+U single point, 2 runs (24 atoms, 12 k-points, spin-polarised): 1.9 to 18 min each on 4 vCPUs (Intel Xeon).", "PBEsol+U search for the lowest filling of the orbitals (24 atoms, 12 k-points, spin-polarised, light settings): 11 min on 4 vCPUs (Intel Xeon).", "Together these used 26 vCPU-hours."]}}